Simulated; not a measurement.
{"formula": "C9H12N2O", "space_group": "P2_1", "property": "relaxed structure and formation energy", "method": {"name": "r²SCAN+rVV10", "program": "dft", "known_error": "On molecular and organic crystals with hydrogen in our tests, none with a Hubbard U, it put 14 formation energies 0.1 eV per atom below their measured enthalpies, and made volumes 5% too small, on average. Its competing phases and elements may have used any of our builds. Put on one zero, their energies agreed within 0.13 meV per atom in nine of ten, but about one magnetic run in fifty ended in another state."}, "notes": ["The hull is built from a list of measured and predicted phases of these elements, in the same method. Most of those were relaxed by a learned potential and then loosely by DFT, which in a few left the potential's cell as it was.", "The formation energy leaves out zero-point energy, which matters with so much hydrogen, and in our tests those of compounds rich in N–H bonds lay 0.06 to 0.19 eV per atom below their measured enthalpies.", "The cohesive energy is relative to free atoms, and not to free molecules.", "An organic compound can lie far above the hull and still keep, since its bonds change only over high barriers.", "The groups are judged by their atoms' distances, and leave out bonds to metals.", "A label such as C1 counts that element's sites, in the structure's order.", "The formation energy is relative to graphite, H₂ molecules, O₂ molecules and N₂ molecules.", "Our list of phases has no other structure of this formula, so none was compared.", "In a crystal of molecules, the gap in r²SCAN+rVV10 was typically 35 to 45% narrower than by G₀W₀ in our tests."], "values": {"formation_energy_eV_per_atom": -0.196, "energy_above_hull_meV_per_atom": 115, "cohesive_energy_eV_per_atom": 4.77, "band_gap_eV": 3.06, "gap_is_direct": true, "least_direct_gap_eV": 3.06, "density_g_per_cm3": 1.37, "volume_Å3_per_atom": 8.26, "magnetic_order": "none", "covalent_groups_of_non_metals_per_formula_unit": {"C9H12N2O": 1}, "dimensions_of_bonding": 0, "is_polar": true, "nearest_neighbours_Å": {"H–N": 1.01, "C–H": 1.08, "C–O": 1.25, "C–N": 1.34, "C–C": 1.38}, "neighbours": {"C1, C2 and C3": "1 H at 1.08 to 1.09 Å and 2 C at 1.38 to 1.40 Å (C–C–C 119 to 122°)", "C4 and C5": "3 C at 1.39 to 1.50 Å", "C6": "1 O at 1.25 Å, 1 N at 1.34 Å and 1 C at 1.49 Å", "C7": "1 N at 1.38 Å and 2 C at 1.41 and 1.42 Å", "C8": "3 H (1 at 1.09 and 2 at 1.10 Å) and 1 C at 1.50 Å", "C9": "3 H at 1.09 Å and 1 N at 1.45 Å", "H1, H2, H3, H5, H6, H7, H8, H9 and H10": "1 C at 1.08 to 1.10 Å", "H4 and H12": "1 N at 1.01 Å, facing 1 O at 1.95 to 1.96 Å (N–H···O 133 to 139°)", "H11": "1 N at 1.01 Å, facing 1 N at 2.28 Å (N–H···N 151°)", "O": "1 C at 1.25 Å", "N1": "1 H at 1.01 Å and 2 C at 1.34 and 1.45 Å (C–N–C 123°)", "N2": "2 H at 1.01 Å (114° apart) and 1 C at 1.38 Å"}, "lowest_mixture_of_other_formulas": [{"formula": "C", "share_of_atoms": 0.333}, {"formula": "NH3·H2O", "space_group": "Pbca", "share_of_atoms": 0.292, "formation_energy_eV_per_atom": -0.675}, {"formula": "CH4", "space_group": "I-43m", "share_of_atoms": 0.208, "formation_energy_eV_per_atom": -0.258, "structure_is_from": "the Materials Project"}, {"formula": "NH3", "space_group": "P2_13", "share_of_atoms": 0.167, "formation_energy_eV_per_atom": -0.365, "structure_is_from": "the Materials Project"}], "energy_above_that_mixture_meV_per_atom": 115}, "measured": ["Measured at 173 K: a = 9.833 Å, b = 5.011 Å, c = 9.841 Å and β = 118.27° (Mei et al., Acta Crystallographica E, 2012; COD 2237018). The relaxed volume is 7.1% smaller. In the measured cell, the relaxed fractional coordinates put every atom but H within 0.17 Å of its measured place, and every H within 0.84 Å. A measured place of H is often rough, above all where it was found with X-rays, which hardly see H and put it too near the atom that it is bonded to.", "Measured: volume 8.90 Å³/atom (173 K, diffraction)."], "structure": {"cell": {"a": 9.571, "b": 4.938, "c": 9.612, "beta": 119.17}, "sites": [["C", "2a", 0.0351, 0.0094, 0.2536], ["C", "2a", 0.096, 1, 0.4169], ["C", "2a", 0.0995, 0.8391, 0.1836], ["C", "2a", 0.2187, 0.82, 0.5117], ["C", "2a", 0.2235, 0.6613, 0.2735], ["C", "2a", 0.2734, 0.7974, 0.6849], ["C", "2a", 0.2833, 0.6475, 0.4398], ["C", "2a", 0.2965, 0.4862, 0.1988], ["C", "2a", 0.3084, 0.0268, 0.926], ["H", "2a", 0.0622, 0.6461, 0.8179], ["H", "2a", 0.0448, 0.128, 0.4721], ["H", "2a", 0.0525, 0.8452, 0.0553], ["H", "2a", 0.2438, 0.205, 0.7049], ["H", "2a", 0.2381, 0.5172, 0.0705], ["H", "2a", 0.2024, 1.055, 0.9396], ["H", "2a", 0.2872, 0.2708, 0.2204], ["H", "2a", 0.3905, 0.1938, 0.9852], ["H", "2a", 0.4244, 0.529, 0.2475], ["H", "2a", 0.3665, 0.837, 0.9813], ["H", "2a", 0.4292, 0.3202, 0.4755], ["H", "2a", 0.4262, 0.4422, 0.6397], ["O", "2a", 0.3222, 0.5782, 0.7573], ["N", "2a", 0.2648, 0.0217, 0.7592], ["N", "2a", 0.4119, 0.4821, 0.5302]], "relaxed_in": "r²SCAN+rVV10", "before_relaxation": {"source": "a measured one from the Crystallography Open Database", "space_group": "P2_1", "cell": {"a": 9.833, "b": 5.011, "c": 9.841, "beta": 118.27}, "sites": [["C", "2a", 0.04, 0, 0.2593], ["C", "2a", 0.0983, 0.9915, 0.4174], ["C", "2a", 0.1046, 0.8363, 0.1907], ["C", "2a", 0.2189, 0.8187, 0.5087], ["C", "2a", 0.2256, 0.6648, 0.2769], ["C", "2a", 0.2739, 0.8012, 0.6787], ["C", "2a", 0.2837, 0.6531, 0.4385], ["C", "2a", 0.297, 0.4939, 0.2011], ["C", "2a", 0.3159, 0.0313, 0.9141], ["H", "2a", 0.0431, 0.6161, 0.8019], ["H", "2a", 0.0557, 0.1049, 0.4649], ["H", "2a", 0.0647, 0.8424, 0.0819], ["H", "2a", 0.2402, 0.1741, 0.6975], ["H", "2a", 0.2407, 0.5198, 0.0891], ["H", "2a", 0.2445, 0.9215, 0.9337], ["H", "2a", 0.2915, 0.3058, 0.2252], ["H", "2a", 0.3127, 0.2157, 0.9458], ["H", "2a", 0.4053, 0.5453, 0.2397], ["H", "2a", 0.4209, 0.961, 0.9732], ["H", "2a", 0.4496, 0.3912, 0.4807], ["H", "2a", 0.452, 0.4945, 0.6275], ["O", "2a", 0.3186, 0.5875, 0.7496], ["N", "2a", 0.2708, 0.0251, 0.7509], ["N", "2a", 0.4106, 0.4935, 0.5262]]}}, "notes_on_the_results": {"notes": ["DFT reaches this structure both by itself and after a learned potential has taken the relaxation's first steps. No distortion of lower symmetry was looked for, except any that an order of spins or orbitals brings, so the crystal may be unstable against one.", "Its volume ends 7% smaller than in the measured structure from which it began. The calculation leaves out thermal and zero-point expansion.", "The strongest bonds, judged by their lengths, form separate C₉H₁₂ON₂ groups, and the shortest contact between those is H–O at 1.96 Å. Between atoms other than H it is O–N at 2.80 Å.", "No moments survive from a start with parallel spins.", "The band gap is direct, at a point near k = (0.07, 0.4, −0.51). The valence bands are as high at a point near k = (0.07, 0.36, −0.35), to within 0.01 eV. Here k is in the reciprocal axes of the conventional cell."]}, "run_times": {"relaxation_and_ground_state": ["The learned potential PET-MAD, first guess at the structure, which DFT may not use (48 atoms): 20 s on 4 vCPUs (Intel Xeon).", "r²SCAN+rVV10 single point, 2 runs (48 atoms, 24 k-points, spin-polarised): 12 to 14 s each on 16 vCPUs (AMD EPYC).", "r²SCAN+rVV10 relaxation, 4 runs (48 atoms): from 7 s (24 k-points, 2 steps) to 29 s (24 k-points, 16 steps) on 16 vCPUs (AMD EPYC), summing to 79 s.", "r²SCAN+rVV10 single point with band energies, 3 runs (48 atoms, 24 k-points): from 11 s (bands at 30 k-points) to 19 s (bands at 70 k-points) on 16 vCPUs (AMD EPYC), summing to 47 s.", "Together these used 42 vCPU-minutes."]}}